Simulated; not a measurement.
{"title": "Si₃H₈(g) → SiH(SiH₃)₂* + H*, at the two atoms of one dimer (bare Ge and bare Sn) on Ge(001)-2×1", "sort": "dissociative adsorption", "process": "epitaxy on Ge from the vapour, or its doping, pretreatment or contamination", "equation": "Si₃H₈(g) → SiH(SiH₃)₂* + H*", "surface": "Ge(001)-2×1: rows of dimers, eight to a cell. It is clean. The site is the two atoms of one dimer (Ge and Sn), which are bare. In the equation, * marks a group on the surface.", "molecules": ["trisilane"], "series": [{"series": "dissociative adsorption, as the site's atoms change (reaction: Si₃H₈(g) → SiH(SiH₃)₂* + H*; crystal: Ge; face: (001)-2×1; cover of the other sites: none; site: the two atoms of one dimer)", "what_changes": "the site's atoms", "here": "at the two atoms of one dimer (bare Ge and bare Sn)"}, {"series": "dissociative adsorption, as the reaction changes (crystal: Ge; face: (001)-2×1; cover of the other sites: none; at the two atoms of one dimer (bare Ge and bare Sn))", "what_changes": "the reaction", "here": "Si₃H₈(g) → SiH(SiH₃)₂* + H*"}, {"series": "dissociative adsorption, as the cover of the other sites changes (reaction: Si₃H₈(g) → SiH(SiH₃)₂* + H*; crystal: Ge; face: (001)-2×1; at the two atoms of one dimer (bare Ge and bare Sn))", "what_changes": "the cover of the other sites", "here": "none"}, {"series": "dissociative adsorption, as the site changes (reaction: Si₃H₈(g) → SiH(SiH₃)₂* + H*; crystal: Ge; face: (001)-2×1; cover of the other sites: none; site's atoms: Ge and Sn)", "what_changes": "the site", "here": "at the two atoms of one dimer (bare Ge and bare Sn)"}], "method": {"slab": "The slab has 7 atomic layers, and was built at the bulk's r²SCAN+rVV10 lattice constants. Its lowest two layers are held, as is the underside's ending of H. The top's reconstruction and cover were chosen, and weren't tested against others. For this record DFT relaxed all but the 64 held atoms of the slab's 144 (SnGe₁₁₁H₃₂), in a periodic cell of 16.00 by 16.00 Å at 90° (2.56 nm²) that is 27.5 Å high.", "dft": "Plane-wave PAW DFT in our DFT code, with a cutoff of 510 eV (around which the plane waves fade out), the single k-point (0.25, 0.25), Gaussian smearing of 0.02 eV and a dipole correction. Each gas is one molecule in a box, at the same cutoff. Structures were converged on r²SCAN+rVV10's own forces, to 0.03 eV/Å unless a doubt says otherwise, by our optimiser, in which a learned potential only chooses the next point. Each energy is then a single point with a search for lower electronic states, magnetic ones included. The values in HSE06-D3(BJ), rev-vdW-DF2 and RPBE are such single points on r²SCAN+rVV10's structures, and not those methods' own minima or saddles. RPBE has no dispersion term, so can put a state that dispersion binds, as it does a large adsorbed molecule, far too high.", "search": "Paths were searched with the potential PET-MAD (PET-MAD-S 1.6, learned from r²SCAN without spin), with D3(BJ) added. From 2 choices of reacting atoms it relaxed 224 poses with the bonds half made, tried to climb from 37 of them to saddles, and drove the bonds from 52 other starts, and found 39 paths, repeats included. The choices were of these sorts: SiH(SiH₃)₂ goes to the Ge atom and H to the Sn atom; SiH(SiH₃)₂ goes to the Sn atom and H to the Ge atom. Some of those tries were on this slab with its other bare atoms of group IV capped by H, since the potential can let them catch the fragments. A saddle from there was only a first guess on the bare slab. 2 of the lowest paths were then tried in DFT. The record gives one that runs downhill from the gas if there is one, and otherwise the lowest, preferring those without side reactions. Each saddle has a negative curvature in DFT, and was followed down on both sides. A lower path, or another reaction altogether, may exist. Any barrier between the gas and the path's start wasn't searched for in DFT.", "zero_point_terms": "They are harmonic, from the vibrations of 17 atoms at and around the reacting bonds, with all the others held. Each is for r²SCAN+rVV10's own states, and needn't suit a method whose value is between others.", "warnings": "The optimiser's points go through the program's interface for dynamics, which can warn of a trajectory's energy whenever the search jumps to an unrelated structure. A real change of electronic state at a given structure shows against its single point, and is then listed as a doubt."}, "known_errors": ["This sort of step missed our check against measurements. Against 3 measured activation energies of hydrides' and HCl's sticking on Si(001) and Ge(001), with zero-point terms added and the lowest of our mechanisms for each, r²SCAN+rVV10 was off by 0.33 eV on average (98% of their mean size), and too low in each. On the same structures the error was 0.26 eV (77%) in HSE06-D3(BJ), 0.21 eV (62%) in rev-vdW-DF2, 0.19 eV (57%) in RPBE. An apparent activation energy of sticking is only a rough measure of the saddle's energy from the gas.", "In 94 random steps of this kind, a second search with two to four times the tries found a path more than 0.1 eV lower, or one with no barrier, in 6, where barriers averaged 1.0 eV. Six slower ones hadn't ended, and neither search can find a mechanism that wasn't among its routes.", "On our structures, mostly of non-metals, VASP's single points repeated 133 of r²SCAN+rVV10's barriers to 0.008 eV on average (1% of their mean size), and 159 reaction energies to 0.012 eV (1%). A finer k-mesh moved such values by under 0.01 eV on average (under 1%), and by 0.17 eV at most.", "Energies are electronic ones, extrapolated to no smearing, with no zero-point, thermal or entropy terms and no spin–orbit coupling. They hold for this slab and coverage, and the slab's size wasn't varied for this case."], "doubts": ["Some of these results are doubtful; see the notes after them."], "reacting_bonds": {"site_and_mechanism": "SiH(SiH₃)₂ goes to the Sn atom and H to the Ge atom", "bonds_to_form": ["Si145–Sn12", "H154–Ge11"], "bonds_to_break": ["Si145–H154"]}, "outcome": "One saddle was found on the path. After that the atoms had to be dragged into the product's bonding, and fell out of it when they were let go, so the path's end is no minimum.", "values": [{"quantity": "barrier, for a part of the step", "definition": "The energy of the saddle less that of the adsorbed complex. The path itself starts 0.18 eV above the latter, and no barrier between those two was calculated.", "eV": {"r²SCAN+rVV10": 0.51, "HSE06-D3(BJ)": 0.56, "rev-vdW-DF2": 0.58, "RPBE": 0.47}, "agreement": "The slab's 3 methods with dispersion span 0.07 eV, or 14% of r²SCAN+rVV10's value.", "zero_point_term_to_add_eV": {"r²SCAN+rVV10": -0.03}}, {"quantity": "saddle's energy from the gas, for a part of the step", "definition": "The energy of the saddle less that of the reactants apart. It's negative where the saddle lies below the gas's level.", "eV": {"r²SCAN+rVV10": -0.2, "HSE06-D3(BJ)": -0.39, "rev-vdW-DF2": -0.05, "RPBE": 0.74}, "agreement": "The slab's 3 methods with dispersion agree on the sign, and span 0.34 eV, or 170% of r²SCAN+rVV10's value. RPBE, without dispersion, has the opposite sign to r²SCAN+rVV10.", "zero_point_term_to_add_eV": {"r²SCAN+rVV10": -0.03}}, {"quantity": "adsorption energy", "definition": "The energy of the adsorbed complex less that of the reactants apart. It's negative where the gas binds, before it reacts. Only places near the reacting sites were searched.", "eV": {"r²SCAN+rVV10": -0.71, "HSE06-D3(BJ)": -0.94, "rev-vdW-DF2": -0.62, "RPBE": 0.27}, "agreement": "The slab's 3 methods with dispersion agree on the sign, and span 0.32 eV, or 45% of r²SCAN+rVV10's value. RPBE, without dispersion, has the opposite sign to r²SCAN+rVV10.", "zero_point_term_to_add_eV": {"r²SCAN+rVV10": 0.0}}, {"quantity": "reaction energy to the lowest product found", "definition": "The same equation's energy, to the lowest product of a separate search over sites and conformers, which a learned potential proposed and DFT relaxed. No path to that product was calculated. This case's series take this value. Its route or site, before it relaxed: SiH(SiH₃)₂ goes to the Sn atom and H to the Ge atom. In it Ge11 is bonded to H154, Ge27, Ge23 and Sn12; Sn12 is bonded to Si145, Ge28, Ge24 and Ge11; Si145 is bonded to H155, Si150, Si146 and Sn12; H154 is bonded to Ge11.", "eV": {"r²SCAN+rVV10": -1.76, "HSE06-D3(BJ)": -2.04, "rev-vdW-DF2": -1.36, "RPBE": -0.4}, "agreement": "The slab's 3 methods with dispersion agree on the sign, and span 0.68 eV, or 39% of r²SCAN+rVV10's value. RPBE, without dispersion, has the same sign as r²SCAN+rVV10."}], "notes": ["Where two minima follow each other on the path, the saddle between them wasn't located. They can differ in conformation or in bonding.", "No rate is given, since the barrier or the vibrations that were calculated don't support one.", "HSE06-D3(BJ)'s values are less sure, since the program warned of the adsorbed complex (dispersion reference change)."], "states": {"about": "All of these are r²SCAN+rVV10's, unless a key names another method. An atom's number is its place in the cell, and a bonded neighbour is any atom within about 1.3 times the sum of the covalent radii, which at a saddle can be a mere contact. Energies count from the surface before the step, with any arriving gas far away. An imaginary wavenumber is from DFT's curvature along a direction that the optimiser's model gave, so its size is a lower limit. Stiff vibrations are the harmonic ones above 1300 cm⁻¹, of the atoms around the reacting bonds alone. Bader's charges are left out where their basins were doubtful, and on a slab with covalent bonds between like atoms, where their signs can mislead. Löwdin's are on another scale, and are too positive by the electrons that their orbitals miss, as their mean shows. A slab's gap and edges are those of the whole thin slab at its k-points, surface states and underside included, so they aren't the material's own. Those points omit Γ, so they can overstate even the slab's gap, and serve only to compare states. Where a molecule has no bound empty level, its LUMO is a state of its box. The dipole is the whole cell's, and is positive where its positive end is on top.", "in_order": [{"state": "the surface before the step", "is": "a minimum", "bonded_neighbours_Å": {"Ge11": "Ge27 2.43, Ge23 2.43, Sn12 2.74", "Sn12": "Ge24 2.72, Ge28 2.72, Ge11 2.74"}, "loewdin_charges_e": {"Ge11": 0.14, "Sn12": 0.09, "mean of all atoms": 0.03}, "gap_eV": {"r²SCAN+rVV10": 0.74, "HSE06-D3(BJ)": 1.09}, "band_edges_from_the_vacuum_eV": {"r²SCAN+rVV10": {"highest_filled": -5.12, "lowest_empty": -4.38}, "HSE06-D3(BJ)": {"highest_filled": -5.21, "lowest_empty": -4.12}}, "dipole_e_Å": -0.07}, {"state": "the arriving gas", "is": "a molecule of Si₃H₈", "lengths_Å": {"Si145–H154": 1.49}, "stiff_vibrations_per_cm": [2191, 2198, 2209, 2213, 2217, 2218, 2220, 2222], "bonded_neighbours_Å": {"Si145": "H155 1.49, H154 1.49, Si146 2.34, Si150 2.34", "H154": "Si145 1.49"}, "loewdin_charges_e": {"Si145": 0.24, "H154": -0.06, "mean of all atoms": 0.05}, "homo_lumo_gap_eV": {"r²SCAN+rVV10": 6.35, "HSE06-D3(BJ)": 6.88}}, {"state": "the adsorbed complex", "is": "a minimum off the path, the lowest that was found with the gas whole, which may lie at another site", "energy_eV": -0.71, "lengths_Å": {"Si145–H154": 1.54, "H154–Ge11": 1.89, "Si145–Ge11": 3.43}, "stiff_vibrations_per_cm": [1894, 2196, 2200, 2202, 2215, 2217, 2221, 2222], "bonded_neighbours_Å": {"Ge11": "H154 1.89, Ge27 2.45, Ge23 2.45, Sn12 2.77", "Si145": "H155 1.49, H154 1.54, Si150 2.35, Si146 2.35", "H154": "Si145 1.54, Ge11 1.89"}, "loewdin_charges_e": {"Ge11": 0.13, "Si145": 0.3, "H154": -0.09, "mean of all atoms": 0.03}, "gap_eV": {"r²SCAN+rVV10": 0.74, "HSE06-D3(BJ)": 1.09}, "dipole_e_Å": 0.21}, {"state": "the path's start", "is": "a minimum", "energy_eV": -0.53, "lengths_Å": {"Si145–Sn12": 4.11, "H154–Ge11": 1.91, "Si145–H154": 1.54}}, {"state": "the saddle", "is": "a saddle", "energy_eV": -0.2, "lengths_Å": {"Si145–Sn12": 3.34, "H154–Ge11": 1.61, "Si145–H154": 1.99}, "angles_deg": {"H154–Si145–Sn12": 94, "Si145–H154–Ge11": 90}, "imaginary_wavenumber_per_cm": 245, "stiff_vibrations_per_cm": [1781, 2146, 2165, 2193, 2200, 2202, 2220, 2229], "bonded_neighbours_Å": {"Ge11": "H154 1.61, Ge27 2.46, Ge23 2.51, Si145 2.57, Sn12 2.92", "Sn12": "Ge24 2.72, Ge28 2.73, Ge11 2.92", "Si145": "H155 1.49, Si146 2.34, Si150 2.37, Ge11 2.57", "H154": "Ge11 1.61"}, "loewdin_charges_e": {"Ge11": -0.05, "Sn12": 0.16, "Si145": 0.23, "H154": 0.04, "mean of all atoms": 0.03}, "gap_eV": {"r²SCAN+rVV10": 0.76, "HSE06-D3(BJ)": 1.11}, "dipole_e_Å": 0.1}, {"state": "intermediate 1", "is": "a minimum", "energy_eV": -0.54, "lengths_Å": {"Si145–Sn12": 3.82, "H154–Ge11": 1.57, "Si145–H154": 3.07}, "other_bonds_since_the_reactants": "Ge11–Si145 formed, and Ge11–Sn12 parted"}, {"state": "the path's end", "is": "no minimum, but the point to which the atoms were dragged", "energy_eV": -0.47, "lengths_Å": {"Si145–Sn12": 3.18, "H154–Ge11": 1.55, "Si145–H154": 3.0}, "other_bonds_since_the_reactants": "Ge11–Si145 formed, and Ge11–Sn12 parted"}]}, "structures": {"about": "Positions in Å of the reacting groups and the atoms that hold them, with the vacuum along +z. The slab is periodic in its plane, so two bonded atoms may be printed a cell apart. The minima and saddles are r²SCAN+rVV10's.", "the path's start": "Ge11 8.85 8.02 15.06; Sn12 11.46 7.96 15.98; Ge23 8.08 5.88 14.13; Ge24 11.92 6.06 14.11; Ge27 8.09 10.14 14.08; Ge28 11.93 9.91 14.14; Si145 8.03 8.38 18.21; Si146 8.50 6.28 19.12; H147 7.41 5.31 18.85; H148 9.78 5.77 18.58; H149 8.63 6.48 20.59; Si150 9.67 9.97 18.77; H151 9.01 11.14 19.40; H152 10.57 9.33 19.77; H153 10.48 10.40 17.61; H154 7.86 8.20 16.69; H155 6.67 8.84 18.60", "the saddle": "Ge11 8.57 8.06 15.21; Sn12 11.39 7.92 15.95; Ge23 8.14 5.85 14.11; Ge24 11.91 6.02 14.09; Ge27 8.08 10.17 14.06; Ge28 11.88 9.89 14.13; Si145 8.63 8.59 17.72; Si146 8.77 6.58 18.91; H147 7.58 5.74 18.65; H148 10.00 5.83 18.55; H149 8.83 6.93 20.36; Si150 10.28 10.10 18.47; H151 9.58 11.20 19.18; H152 11.17 9.40 19.44; H153 11.13 10.70 17.40; H154 7.40 7.92 16.31; H155 7.33 9.22 18.08"}, "notes_on_the_results": {"doubts": ["Another proposed path, which might be lower, came to nothing in DFT. It reacted in another way first."]}, "run_times": ["relaxations with the learned potential PET-MAD and D3(BJ) (144 atoms): 32 s on 8 vCPUs (AMD EPYC).", "r²SCAN+rVV10 relaxation in our DFT code, with the learned potential PET-MAD choosing the steps, 9 runs (144 to 155 atoms): 85 to 500 s each on 16 vCPUs (AMD EPYC, Intel Xeon).", "r²SCAN+rVV10 single point in our DFT code, with a search for lower electronic states, 13 runs (144 to 155 atoms): 162 to 670 s each on 16 vCPUs (AMD EPYC, AMD EPYC 9755, Intel Xeon, Intel Xeon 6975P-C).", "search for the step's paths with the learned potential PET-MAD and D3(BJ), 2 runs (155 to 169 atoms): 5,912 to 7,041 s each on 16 vCPUs (AMD EPYC).", "r²SCAN+rVV10 relaxation of a molecule in our DFT code, with the learned potential PET-MAD choosing the steps (11 atoms): 22 s on 8 vCPUs (AMD EPYC).", "r²SCAN+rVV10 single point of a molecule in our DFT code, with a search for lower electronic states (11 atoms): 31 s on 8 vCPUs (AMD EPYC).", "r²SCAN+rVV10 search for saddles and their ends in our DFT code, with the learned potential PET-MAD choosing the steps (155 atoms): 4,154 s on 16 vCPUs (AMD EPYC).", "rev-vdW-DF2 single point of a molecule in our DFT code, with a search for lower electronic states (11 atoms): 13 s on 8 vCPUs (AMD EPYC).", "RPBE single point of a molecule in our DFT code, with a search for lower electronic states (11 atoms): 8 s on 8 vCPUs (AMD EPYC).", "HSE06-D3(BJ) single point of a molecule in our DFT code, with a search for lower electronic states (11 atoms): 28 s on 8 vCPUs (AMD EPYC).", "rev-vdW-DF2 single point in our DFT code, with a search for lower electronic states, 2 runs (144 to 155 atoms): 146 to 336 s each on 16 vCPUs (AMD EPYC, Intel Xeon).", "RPBE single point in our DFT code, with a search for lower electronic states, 2 runs (144 to 155 atoms): 154 to 192 s each on 16 vCPUs (AMD EPYC, Intel Xeon).", "HSE06-D3(BJ) single point in our DFT code, with a search for lower electronic states (144 atoms): 35 s on one H200.", "rev-vdW-DF2 single points on 2 structures in our DFT code, with a search for lower electronic states (155 atoms): 500 s on 16 vCPUs (Intel Xeon 6975P-C).", "RPBE single points on 2 structures in our DFT code, with a search for lower electronic states (155 atoms): 363 s on 16 vCPUs (AMD EPYC).", "HSE06-D3(BJ) single points on 2 structures in our DFT code, with a search for lower electronic states (155 atoms): 82 s on one H100.", "r²SCAN+rVV10 force constants by finite differences in our DFT code, 3 runs (144 to 155 atoms): 894 to 8,440 s each on 16 vCPUs (AMD EPYC, Intel Xeon, Intel Xeon 6975P-C).", "r²SCAN+rVV10 force constants by finite differences in our DFT code (11 atoms): 328 s on 8 vCPUs (AMD EPYC).", "search for the lowest product with the learned potential PET-MAD and D3(BJ) (155 atoms): 1,351 s on 16 vCPUs (AMD EPYC).", "HSE06-D3(BJ) single point in our DFT code, with a search for lower electronic states (155 atoms): 40 s on one H100."]}